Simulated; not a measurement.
{"formula": "EuCl2F", "space_group": "C2/c", "property": "Bader charges", "method": {"name": "r²SCAN, with Bader's analysis of the density", "program": "our DFT code", "known_error": "In our tests on over 100 crystals, our DFT code's and VASP's mean charges of an element differed by 0.01 e in the median, and by about 0.3 e at most, in perchlorates, where our DFT code's match a calculation with all the electrons."}, "notes": ["A Bader charge is not an oxidation state: in a salt it's usually smaller, and in an alloy it also counts how the atoms share the space.", "Our own script averages the atoms' charges, and gives any maximum of the density on a bond between two like atoms of a non-metal or metalloid to those atoms.", "The remaining notes are on the crystal's structure and ground state.", "r²SCAN puts Eu's filled 4f levels too high, which narrows the gap of a compound of divalent Eu or closes it, and its volume can be 5% too small. It also binds trivalent Eu too weakly, by about 0.6 eV for each Eu atom beyond its usual error, in our test against measurement.", "Beside the open 4f shell of trivalent Ce, Eu or Yb, the gap in r²SCAN usually opens at the 4f levels, and was 4 to 8 times too narrow in our tests on five oxides.", "r²SCAN can choose the wrong magnetic order, or give one to a crystal that really has none."], "caution": "The crystal's structure or ground state is in some doubt; see the notes after the results.", "values": {"mean_charges_e": {"Eu": 2.13, "Cl": -0.68, "F": -0.77}, "mean_basin_volumes_Å3": {"Eu": 16.1, "Cl": 27.9, "F": 15.3}}, "structure": {"cell": {"a": 9.138, "b": 5.915, "c": 6.905, "beta": 110.25}, "sites": [["Eu", "4e", 0, 0.2356, 0.25], ["Cl", "8f", 0.1901, 0.4798, 0.6015], ["F", "4a", 0, 0, 0]], "relaxed_in": "r²SCAN", "starting_structure": "a calculated one, made by putting other elements into a structure from the Materials Project or the Crystallography Open Database and relaxing it with the learned potential PET-OMat"}, "ground_state": {"method": "r²SCAN", "program": "our DFT code", "energy_above_hull_meV_per_atom": 31, "magnetic_order": "ferromagnetic", "kind_of_order_is_decided_in_this_method": false}, "notes_on_the_results": {"notes": ["The remaining notes are on the crystal's structure and ground state.", "Its Eu has a moment of about 6 μB, which marks it as trivalent, or nearly so. The real trivalent ion has no moment in its ground state, since its orbital moment, which is left out here, cancels its spin. r²SCAN also puts its one empty majority-spin 4f level at or just above the Fermi level, which closes any real gap or makes it far too narrow.", "The magnetic order is undecided, since the lowest states are too close to rank with confidence."]}, "run_times": {"this_property": ["Our DFT code, r²SCAN single point with Bader charges (8 atoms, 576 k-points, spin-polarised): 64 s on 16 vCPUs (AMD EPYC)."]}}